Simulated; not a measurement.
{"material": "AlN with Zn on 8.33% of the cation sites and Zr on 8.33% of the cation sites, stress-free", "series": ["AlN with 4 X on cation sites and 4 Zr on cation sites, in a cell of 48 formula units, stress-free: the element X changes", "AlN with 4 Zn on cation sites and 4 X on cation sites, in a cell of 48 formula units, stress-free: the element X changes", "AlN with n Zn on cation sites and n Zr on cation sites, in a cell of 48 formula units, stress-free: the number n changes", "Wurtzites with 4 Zn on cation sites and 4 Zr on cation sites, in a cell of 48 formula units, stress-free: the host changes"], "method": "Plane-wave PAW DFT in our DFT code, with static nuclei, in a neutral periodic cell of 48 formula units, Al40Zn4Zr4N48. Structures were searched with the learned potential PET-MAD, which also proposed the steps, and relaxed on r²SCAN+rVV10's forces at the k-point (¼, ¼, ¼). Values in r²SCAN, PBEsol and LDA are each relaxed again in that functional, on its own lattice, and HSE06's are single points on the r²SCAN+rVV10 structures. Energies, gaps and charges are taken on four k-points that include Γ, after a search for lower electronic states, which also tries spin in the main method, and in the others if the gap is narrow. A gap is between the last filled and the first empty level there, a defect's included. The smooth cutoff is centred at 570 eV, or 510 eV in HSE06. The cell's size and c/a are free, and it keeps its hexagonal shape. The cations are in one fixed quasi-random arrangement. Coordinations are Hoppe's effective ones, with their weighted bond lengths. The dopants' and vacancies' sites aren't searched again in the reversed state, so it can differ in energy. Uniform reversal is a climbing elastic band on which the columns of atoms along c are held in step. The atoms are otherwise free. A barrier is its top over the starting state. That top wasn't tested for a second unstable direction, so a lower way may lie beside it. The polarisation is half the charge that a reversal moves along c, by Berry phases. Those phases, and the images' and the reversed state's energies, are at (¼, ¼, ¼). The steepest slope is the field along c at which the band's own path would run downhill throughout. Nothing is relaxed in a field, so it only estimates the intrinsic coercive field. Real films switch by nuclei and moving walls, at lower fields. The free path holds no atoms, and its barrier depends on the cell's size. It was searched with PET-MAD, on which its way between the saddles rests. The other methods have only the saddle that is highest in the main one.", "known_errors": ["The checks against measurements give mean differences, for r²SCAN+rVV10 unless another method is named. Our marks were set beforehand. A value's is in brackets, and changes between compositions or stresses have to be within 50% of their size, with 80% going the right way.", "The polarisation, against the remanent one of AlScN, AlBN, AlYN, AlGdN, GaScN and ZnMgO films: 7% off on 15 values (mark 10%); the changes are 37% off; 6 of 6 go the right way. This met our marks.", "The steepest slope of a uniform reversal's energy against its polarisation, in stress-free cells, against alloy films' coercive fields: 4.0 times as large on 9 values (mark 50%). This missed our marks. In clamped AlScN it's 6 times. Films switch by nuclei and moving walls.", "That slope's relative changes, against those of coercive fields: the changes are 39% off; 12 of 14 go the right way. This met our marks.", "Barriers have no measured values. Other dopants weren't checked, nor the effects of vacancies.", "VASP's r²SCAN+rVV10 differs by 1% on 6 barriers (of 228 meV per formula unit on average).", "In undoped crystals, on 24 barriers (of 409 meV per formula unit on average), the differences from the RPA are 3% for r²SCAN+rVV10, 4% for r²SCAN, 8% for PBEsol, 4% for LDA and 2% for HSE06.", "The free path is searched twice, the second time harder, and the lower sound one is kept. ", "Our DFT code warns that the Berry phases' mesh is coarse, but 2×2×4 k-points changed 7 polarisations by 0.2% at most.", "Another quasi-random arrangement of the dopants changed 12 uniform barriers by 4% on average, and 19 meV per formula unit at most."], "starting_state": {"r²SCAN+rVV10": {"a_A": 3.165, "c_A": 5.012, "c_over_a": 1.584, "mean_u": 0.3852, "least_and_most_buckling_of_a_column_A": [0.34, 0.65], "volume_per_cation_site_A3": 21.74, "by_element": {"Al": {"coordination": 4.0, "bond_A": 1.895, "bader_charge_e": 2.5}, "Zn": {"coordination": 3.9, "bond_A": 2.036, "bader_charge_e": 1.09}, "Zr": {"coordination": 4.0, "bond_A": 2.056, "bader_charge_e": 2.29}, "N": {"coordination": 3.9, "bond_A": 1.913, "bader_charge_e": -2.36}}}, "gap_eV": {"r²SCAN+rVV10": 2.7, "HSE06": 3.53}}, "uniform_reversal": {"by the layered hexagonal structure": {"motion": "Each buckled layer flattens, and buckles the other way.", "barrier_meV_per_formula_unit": {"r²SCAN+rVV10": 189.9, "r²SCAN": 199.5, "PBEsol": 155.4, "LDA": 155.0, "HSE06": 185.4}, "polarisation_uC_per_cm2": {"r²SCAN+rVV10": 125.0, "r²SCAN": 124.9, "PBEsol": 123.8, "LDA": 125.6}, "steepest_slope_as_a_field_there_and_back_MV_per_cm": {"r²SCAN+rVV10": [24.7, 24.6], "r²SCAN": [25.7, 25.6], "PBEsol": [21.0, 20.9], "LDA": [21.3, 21.3]}, "reversed_state's_energy_meV_per_formula_unit": {"r²SCAN+rVV10": 0.9, "r²SCAN": 1.1, "PBEsol": 0.6, "LDA": 0.1}, "r²SCAN+rVV10": {"anions'_mean_travel_against_the_cations_A": 1.142, "effective_charge_of_an_anion_over_that_travel_e": -2.97, "images": {"charge_switched_uC_per_cm2": [0.0, 8.1, 19.0, 34.5, 56.7, 86.6, 125.5, 164.2, 193.7, 215.5, 230.6, 241.6, 250.0], "energy_meV_per_formula_unit": [0.0, 13.8, 48.8, 98.8, 150.7, 184.1, 189.9, 183.8, 150.2, 98.5, 50.3, 14.9, 0.9], "largest_force_left_eV_per_A": 0.04}}, "top": {"r²SCAN+rVV10": {"a_A": 3.337, "c_A": 4.267, "c_over_a": 1.278, "mean_u": 0.4997, "least_and_most_buckling_of_a_column_A": [0.0, 0.04], "volume_per_cation_site_A3": 20.58, "by_element": {"Al": {"coordination": 4.4, "bond_A": 1.948, "bader_charge_e": 2.52}, "Zn": {"coordination": 4.7, "bond_A": 2.076, "bader_charge_e": 1.15}, "Zr": {"coordination": 4.7, "bond_A": 2.085, "bader_charge_e": 2.32}, "N": {"coordination": 4.4, "bond_A": 1.966, "bader_charge_e": -2.39}}}, "gap_eV": {"r²SCAN+rVV10": 2.4, "HSE06": 3.17}}}}, "lowest_free_path_found": {"search": "PET-MAD relaxed 10 paths, towards 1 reversed state. The one that was kept, by its r²SCAN+rVV10 top, began as the route by the layered hexagonal structure, taken by single columns. It has 19 high summits in PET-MAD, of which r²SCAN+rVV10 refined 1.", "barrier_meV_per_formula_unit": {"r²SCAN+rVV10": 85.4, "r²SCAN": 82.8, "PBEsol": 82.0, "LDA": 84.6, "HSE06": 82.4}, "r²SCAN+rVV10": {"barrier_eV_per_cell": 4.1, "barrier_over_the_lowest_uniform_one": 0.45, "columns_at_the_top": {"under a fifth of the way": 10, "on their way": 1, "over four fifths of the way": 13}}, "top": {"r²SCAN+rVV10": {"a_A": 3.185, "c_A": 5.018, "c_over_a": 1.576, "mean_u": 0.5177, "least_and_most_buckling_of_a_column_A": [-0.63, 0.66], "volume_per_cation_site_A3": 22.04, "by_element": {"Al": {"coordination": 3.9, "bond_A": 1.89, "bader_charge_e": 2.5}, "Zn": {"coordination": 3.8, "bond_A": 2.029, "bader_charge_e": 1.08}, "Zr": {"coordination": 4.0, "bond_A": 2.066, "bader_charge_e": 2.31}, "N": {"coordination": 3.8, "bond_A": 1.909, "bader_charge_e": -2.37}}}, "gap_eV": {"r²SCAN+rVV10": 2.51, "HSE06": 3.34}}}, "changes": {"from": "AlN, stress-free", "the barrier to uniform reversal by the layered hexagonal structure, in meV per formula unit": {"r²SCAN+rVV10": -36.3, "r²SCAN": -35.3, "PBEsol": -39.1, "LDA": -39.1, "HSE06": -38.2, "methods_agree_on_the_sign": "yes"}, "the barrier on the lowest free path found, in meV per formula unit": {"r²SCAN+rVV10": -9.6, "r²SCAN": -8.6, "PBEsol": -10.5, "LDA": -11.4, "HSE06": -9.6, "methods_agree_on_the_sign": "yes"}, "the polarisation that reverses by the layered hexagonal structure, in μC/cm²": {"r²SCAN+rVV10": -10.0, "r²SCAN": -9.8, "PBEsol": -10.0, "LDA": -10.4, "methods_agree_on_the_sign": "yes"}}, "r²SCAN+rVV10_structure_at_the_top_by_the_layered_hexagonal_structure": {"cell_A": [[10.012, 0.0, 0.0], [0.0, 11.561, 0.0], [0.0, 0.0, 8.533]], "fractional_positions": {"Al": "0.0013 0.9993 0.9696; 0.1656 0.2454 0.9719; 0.0006 0.1625 0.2203; 0.1650 0.4109 0.2129; 0.9973 0.9996 0.4725; 0.1620 0.2462 0.4711; 0.0006 0.1644 0.7220; 0.1602 0.4087 0.7328; 0.0031 0.5034 0.9623; 0.1624 0.7573 0.9537; 0.0031 0.6718 0.2210; 0.1653 0.9244 0.2248; 0.0007 0.5022 0.4816; 0.1614 0.7573 0.4870; 0.9997 0.6678 0.7214; 0.1659 0.9240 0.7169; 0.3308 0.0020 0.9702; 0.4994 0.2458 0.9666; 0.3323 0.1670 0.2242; 0.4993 0.4048 0.2152; 0.5045 0.2433 0.4747; 0.3316 0.1654 0.7174; 0.3339 0.4940 0.9658; 0.4984 0.7566 0.9481; 0.4985 0.9284 0.2208; 0.5008 0.7591 0.4931; 0.5006 0.9260 0.7213; 0.8340 0.2449 0.9597; 0.6657 0.1608 0.2157; 0.6698 0.9990 0.4719; 0.8328 0.2436 0.4827; 0.6667 0.1618 0.7260; 0.8367 0.4149 0.7226; 0.6632 0.4980 0.9517; 0.8390 0.7525 0.9598; 0.8357 0.9216 0.2166; 0.6684 0.4977 0.4910; 0.8386 0.7544 0.4825; 0.6705 0.6695 0.7213; 0.8337 0.9204 0.7255", "Zn": "0.3330 0.0029 0.4713; 0.5038 0.4053 0.7281; 0.3305 0.6688 0.7242; 0.6669 0.9980 0.9705", "Zr": "0.3273 0.6714 0.2153; 0.3355 0.4930 0.4889; 0.8364 0.4123 0.2206; 0.6673 0.6719 0.2212", "N": "0.9997 0.0023 0.2206; 0.1616 0.2485 0.2199; 0.9980 0.1649 0.4727; 0.1532 0.4101 0.4715; 0.9985 0.0025 0.7217; 0.1631 0.2473 0.7232; 0.9989 0.1655 0.9700; 0.1623 0.4137 0.9728; 0.0117 0.5081 0.2210; 0.1554 0.7609 0.2201; 0.0007 0.6657 0.4740; 0.1569 0.9165 0.4715; 0.0012 0.5005 0.7233; 0.1550 0.7583 0.7212; 0.0011 0.6665 0.9686; 0.1643 0.9187 0.9706; 0.3304 0.0039 0.2089; 0.5013 0.2426 0.2206; 0.3311 0.1800 0.4698; 0.5147 0.4089 0.4589; 0.3308 0.0026 0.7329; 0.5009 0.2356 0.7211; 0.3311 0.1704 0.9723; 0.5015 0.4146 0.9821; 0.3315 0.4878 0.2143; 0.4986 0.7656 0.2208; 0.3328 0.6755 0.4707; 0.5066 0.9169 0.4728; 0.3239 0.4893 0.7314; 0.5108 0.7568 0.7206; 0.3321 0.6664 0.9684; 0.4914 0.9151 0.9693; 0.6693 0.9989 0.2331; 0.8345 0.2382 0.2215; 0.6703 0.1661 0.4712; 0.8359 0.4158 0.4800; 0.6706 0.0002 0.7093; 0.8348 0.2494 0.7213; 0.6687 0.1744 0.9709; 0.8358 0.4165 0.9634; 0.6574 0.4948 0.2207; 0.8448 0.7559 0.2223; 0.6681 0.6662 0.4795; 0.8365 0.9153 0.4719; 0.6763 0.5037 0.7224; 0.8357 0.7509 0.7204; 0.6679 0.6673 0.9627; 0.8436 0.9119 0.9704"}}, "run_times": ["one route's r²SCAN+rVV10 relaxations and elastic bands in our DFT code, with starts and steps from PET-MAD (96 atoms): 920 s on 8 vCPUs (Intel Xeon).", "a search for paths with PET-MAD, and its r²SCAN+rVV10 saddles in our DFT code, 2 runs (96 atoms): 3,901 to 4,966 s each on 16 vCPUs (AMD EPYC, Intel Xeon).", "r²SCAN+rVV10 single points in our DFT code, with a search for lower electronic states and Bader charges (96 atoms): 1,346 s on 8 vCPUs (Intel Xeon).", "the phases, bands and saddle relaxed again in r²SCAN, in our DFT code, with steps from PET-MAD (96 atoms): 349 s on 8 vCPUs (Intel Xeon).", "r²SCAN single points in our DFT code, with a search for lower electronic states (96 atoms): 251 s on 8 vCPUs (Intel Xeon).", "the phases, bands and saddle relaxed again in PBEsol, in our DFT code, with steps from PET-MAD (96 atoms): 293 s on 8 vCPUs (Intel Xeon).", "PBEsol single points in our DFT code, with a search for lower electronic states (96 atoms): 60 s on 8 vCPUs (Intel Xeon).", "the phases, bands and saddle relaxed again in LDA, in our DFT code, with steps from PET-MAD (96 atoms): 778 s on 8 vCPUs (Intel Xeon).", "LDA single points in our DFT code, with a search for lower electronic states (96 atoms): 72 s on 8 vCPUs (Intel Xeon).", "HSE06 single points in our DFT code, with a search for lower electronic states (96 atoms): 1,068 s on 16 vCPUs (Intel Xeon).", "r²SCAN+rVV10 single points in our DFT code, with a search for lower electronic states and Berry phases (96 atoms): 437 s on 8 vCPUs (AMD EPYC).", "r²SCAN single points in our DFT code, with a search for lower electronic states and Berry phases (96 atoms): 335 s on 8 vCPUs (AMD EPYC).", "PBEsol single points in our DFT code, with a search for lower electronic states and Berry phases (96 atoms): 91 s on 8 vCPUs (Intel Xeon).", "LDA single points in our DFT code, with a search for lower electronic states and Berry phases (96 atoms): 77 s on 8 vCPUs (AMD EPYC)."]}